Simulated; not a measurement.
{"formula": "Na3Sr3Bi2Sb", "space_group": "P-62m", "property": "spin–orbit splittings at the band edges", "method": {"name": "r²SCAN with spin–orbit coupling", "program": "dft", "known_error": "In our tests on 11 semiconductors with no atom heavier than tellurium, r²SCAN's split-off energies were typically 5% under the measured ones (in Carrier and Wei, arXiv:cond-mat/0403409), while its gaps are usually too narrow, and its spin splittings have had only one test against measurement (Sakano et al., arXiv:1205.3005)."}, "notes": ["The bands, and so the gap, were made self-consistent with spin–orbit coupling, with no atom moved.", "The remaining notes are on the crystal's structure and ground state.", "The ground state's two gaps alone don't show whether spin–orbit coupling has inverted the bands.", "Without spin–orbit coupling, the gap in r²SCAN+rVV10 of a compound of Pb, Bi or Po can be far wider than the real one, as it is in PbTe and Bi₂Te₃.", "With spin–orbit coupling a gap in r²SCAN+rVV10 is usually too narrow, unless the bands are inverted, so it needn't be nearer the real one than the gap without."], "caution": "Some of these results are doubtful; see the notes after them.", "values": {"r²SCAN_gap_without_the_coupling_eV": 1.15, "r²SCAN_gap_with_the_coupling_eV": 0.79, "valence_top_at": "Γ", "conduction_bottom_at": "Γ", "valence_spin_splitting_meV": 0, "valence_spin_splitting_coefficient_α_eV_Å": "under 0.05", "conduction_spin_splitting_meV": 0, "conduction_spin_splitting_coefficient_α_eV_Å": "under 0.05"}, "structure": {"cell": {"a": 8.302, "c": 4.904}, "sites": [["Na", "3f", 0.2383, 0, 0], ["Sr", "3g", 0.5854, 0, 0.5], ["Bi", "2c", "1/3", "2/3", 0], ["Sb", "1b", 0, 0, 0.5]], "relaxed_in": "r²SCAN+rVV10", "starting_structure": "a calculated one from the Open Quantum Materials Database"}, "ground_state": {"method": "r²SCAN+rVV10", "program": "dft", "energy_above_hull_meV_per_atom": 2, "magnetic_order": "none"}, "notes_on_the_results": {"notes": ["In so narrow a gap the coupling may have inverted the bands, which this calculation doesn't check.", "Without the coupling, the valence edge at Γ has three levels within 163 meV. With it, the second pair of levels there lies 159 meV lower than the first, and the third 755 meV lower. The closest fit to one threefold level has a split-off energy of 663 meV. That doesn't count as a value, since without the coupling another level lies only 256 meV beyond them, and may be among those pairs.", "Without the coupling, the conduction edge isn't a threefold level that lies clear of the other bands, so it gets no split-off energy.", "Spins at the valence edge: the band's two branches lie within 1 meV of each other. Near Γ they have no splitting that is linear in k, or one with a coefficient under 0.05 eV Å.", "Spins at the conduction edge: the band's two branches lie within 1 meV of each other. Near Γ they have no splitting that is linear in k, or one with a coefficient under 0.05 eV Å."]}, "run_times": {"this_property": ["r²SCAN single point, 2 runs (9 atoms): 9 s (45 k-points) and 17 s (200 k-points) on 4 vCPUs (Intel Xeon).", "r²SCAN single point with band energies, 2 runs (9 atoms, 45 k-points): 11 s (bands at 3 k-points) and 28 s (bands at 49 k-points) on 4 vCPUs (Intel Xeon).", "r²SCAN+SOC single point with band energies (9 atoms, 45 k-points, with a search for the band edges over many further k-points): 41 s on 16 vCPUs (Intel Xeon).", "Together these used 15 vCPU-minutes."]}}